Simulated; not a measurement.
{"formula": "Sr2Al3Ge", "space_group": "Pmm2", "property": "relaxed structure and formation energy", "method": {"name": "r²SCAN", "program": "dft", "known_error": "On alloys and other crystals with few anions or none in our tests, it missed measured formation enthalpies by 0.05 eV per atom and volumes by 1.5% on average. Its competing phases and elements may have used any of our builds. Put on one zero, their energies agreed within 0.13 meV per atom in nine of ten, but about one magnetic run in fifty ended in another state."}, "notes": ["A learned potential took the relaxation's first steps, and DFT finished it. No distortion of lower symmetry was looked for, except any that an order of spins or orbitals brings, so the crystal may be unstable against one.", "The hull is built from a list of measured and predicted phases of these elements, in the same method. Most of those were relaxed by a learned potential and then loosely by DFT, which in a few left the potential's cell as it was.", "The states at the Fermi level are averaged over about 0.1 eV.", "A label such as Sr1 counts that element's sites, in the structure's order.", "The formation energy is relative to fcc Sr (ferromagnetic in r²SCAN, unlike the real metal; the moments lower that metal by about 8 meV per Sr atom), fcc Al and diamond Ge."], "caution": "Some of these results are doubtful; see the notes after them.", "values": {"formation_energy_eV_per_atom": -0.431, "energy_above_hull_meV_per_atom": 29, "cohesive_energy_eV_per_atom": 3.47, "band_gap_eV": 0.0, "states_at_fermi_level_per_eV_per_atom": 0.3, "unenhanced_sommerfeld_coefficient_mJ_per_K2_per_mol_of_atoms": 0.72, "density_g_per_cm3": 3.38, "volume_Å3_per_atom": 26.93, "magnetic_order": "none", "dimensions_of_bonding": 3, "is_polar": true, "nearest_neighbours_Å": {"Al–Ge": 2.51, "Al–Al": 2.54, "Sr–Al": 3.48, "Sr–Ge": 3.49}, "neighbours": {"Sr1": "8 Al (2 at 3.48, 2 at 3.50 and 4 at 3.51 Å) and 4 Ge at 3.49 Å", "Sr2": "2 Ge at 3.49 Å and 10 Al (4 at 3.49, 4 at 3.52 and 2 at 3.53 Å)", "Al1": "2 Ge at 2.55 Å, 1 Al at 2.56 Å and 6 Sr (2 at 3.48 and 4 at 3.49 Å)", "Al2": "3 Al (2 at 2.54 and 1 at 2.56 Å) and 6 Sr (2 at 3.50 and 4 at 3.52 Å)", "Al3": "1 Ge at 2.51 Å, 2 Al at 2.54 Å and 6 Sr (4 at 3.51 and 2 at 3.53 Å)", "Ge": "3 Al (1 at 2.51 and 2 at 2.55 Å) and 6 Sr at 3.49 Å"}, "lowest_mixture_of_other_formulas": [{"formula": "Sr3Al2Ge2", "space_group": "Immm", "share_of_atoms": 0.583, "formation_energy_eV_per_atom": -0.602, "structure_is_from": "the Materials Project"}, {"formula": "SrAl4", "space_group": "I4/mmm", "share_of_atoms": 0.417, "formation_energy_eV_per_atom": -0.26, "structure_is_from": "the Materials Project"}], "energy_above_that_mixture_meV_per_atom": 29}, "structure": {"cell": {"a": 4.408, "b": 4.818, "c": 7.608}, "sites": [["Sr", "1a", 0, 0, 0], ["Sr", "1c", 0.5, 0, 0.4922], ["Al", "1b", 0, 0.5, 0.3294], ["Al", "1b", 0, 0.5, 0.6658], ["Al", "1d", 0.5, 0.5, 0.8311], ["Ge", "1d", 0.5, 0.5, 0.161]], "relaxed_in": "r²SCAN", "before_relaxation": {"source": "a calculated one from the Alexandria database", "space_group": "Pmm2", "cell": {"a": 4.436, "b": 4.786, "c": 7.639}, "sites": [["Sr", "1a", 0, 0, 0], ["Sr", "1c", 0.5, 0, 0.4929], ["Al", "1b", 0, 0.5, 0.33], ["Al", "1b", 0, 0.5, 0.6659], ["Al", "1d", 0.5, 0.5, 0.8305], ["Ge", "1d", 0.5, 0.5, 0.1615]]}}, "notes_on_the_results": {"notes": ["Learned potentials relaxed some other structures of this formula and put them higher, and DFT didn't calculate them, so one may still be lower. The nearest is in space group P-6m2, and is estimated to lie about 30 meV per atom higher.", "The relaxed crystal is itself among the listed phases, one from Alexandria.", "No moments survive from a start with parallel spins."]}, "run_times": {"relaxation_and_ground_state": ["The learned potential PET-MAD, first guess at the structure, which DFT may not use (6 atoms): 15 s on 4 vCPUs (AMD EPYC).", "r²SCAN single point, 4 runs (6 atoms): from 9 s (192 k-points, light settings) to 15 s (560 k-points) on 4 vCPUs (AMD EPYC), summing to 51 s.", "r²SCAN relaxation (6 atoms, 240 k-points, 5 steps): 20 s on 4 vCPUs (AMD EPYC).", "r²SCAN single point with band energies (6 atoms, 280 k-points, bands at 264 k-points): 9 s on 16 vCPUs (AMD EPYC).", "Together these used 8.1 vCPU-minutes."]}}